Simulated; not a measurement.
{"material": "amorphous Al₇₉B₂₁ oxide", "family": "silicate glasses and oxynitrides", "design": {"base": "Al", "second": "B", "second_percent": 21, "third": null, "third_percent": 0, "fourth": null, "fourth_percent": 0, "nitrogen": 0}, "nominal_atomic_percent": {"Al": 31.6, "B": 8.4, "O": 60.0}, "method": "One cell of this glass, which learned potentials quenched from the melt and DFT then relaxed. One cell's values scatter about the glass's. Springs kept the hot anions from pairing. So fast a quench leaves more disorder than a real glass has, and the composition may really crystallise or unmix. VASP then calculated the cells in r²SCAN+rVV10 at one k-point, without spin. A learned potential proposes how the ions follow a strain or a field, and directions in which it slides are pinned. That can leave one cell's modulus a fifth too high. The moduli are Voigt's averages, an upper bound. Neighbours are counted within 1.32 times the cation's usual distance to its three nearest anions, and their means are over the cations. The mean bond length averages each kind of bond's median. The formation energy is from the elements' crystals and molecules, with no correction. The electrons' responses are plain r²SCAN's. The spectrum is of independent electrons on a finer mesh, with the empty bands raised by HSE06's shift. Tauc's line is fitted where α is 30,000 to 200,000 per cm, and no gap is given where it ends well below the cells' lowest transitions. The index is at 633 nm, from ε∞ in a finite field, with that spectrum's dispersion.", "check_against_measurements": {"summary": "Against measurements on dense films and bulk glasses of oxides and oxynitrides, this method's mean error, and its root-mean-square error in a change, were: density 1% low and 5% (45 cases); Young's modulus 18% low and 21% (29 cases); index 1% high and 3% (34 cases); dielectric constant κ 3% low and 37% (76 cases); Tauc gap 13% low and 23% (31 cases, and 1 with no value). Over amorphous materials of all sorts, they were 1% high and 2% for 50 bond lengths, and 1% high and 13% for 53 coordination numbers. No formation energy or thermal conductivity was compared.", "properties": {"density": {"bar": "met", "least_change_taken_as_resolved": "12%"}, "Young's modulus": {"bar": "missed, with an error in a change of 21% (23% among films), against a bar of 11% and 64% for predicting no change", "least_change_taken_as_resolved": "26%"}, "refractive index": {"bar": "missed, with an error in a change of 4.1% among films, against a bar of 3.5% and 19% for predicting no change", "least_change_taken_as_resolved": "7%"}, "dielectric constant κ": {"bar": "missed, with an error in a change of 37% (45% among films), against a bar of 15% and 90% for predicting no change", "least_change_taken_as_resolved": "57%"}, "Tauc gap": {"bar": "missed, with an error in a change of 23%, against a bar of 9% and 39% for predicting no change", "least_change_taken_as_resolved": "26%"}, "mean bond length": {"bar": "missed, with an error in a change of 2.7% among films, against a bar of 2% and 22% for predicting no change", "least_change_taken_as_resolved": "4%"}, "mean coordination number": {"bar": "missed, with an error in a change of 13% (15% among films), against a bar of 10% and 69% for predicting no change", "least_change_taken_as_resolved": "17%"}}}, "atoms_in_the_cell": {"Al": 32, "B": 8, "O": 60}, "density_g_per_cm3": 3.08, "youngs_modulus_gpa": 159.215, "mean_coordination": 4.425, "mean_bond_length_angstrom": 1.757, "formation_energy_ev_per_atom": -3.073, "bulk_modulus_gpa": 108.875, "shear_modulus_gpa": 63.368, "failures": [], "structure_from_the_learned_potential": {"cubic_cell_side_angstrom": 10.095, "positions_angstrom": {"Al": [[1.062, 8.956, 6.015], [7.928, 0.913, 6.028], [6.072, 4.187, 9.113], [9.747, 4.545, 4.205], [1.809, 3.044, 3.29], [0.704, 3.304, 0.039], [3.155, 1.738, 6.325], [6.693, 3.223, 4.032], [0.77, 8.787, 3.09], [0.339, 2.788, 6.977], [10.024, 0.442, 8.225], [6.649, 5.315, 6.121], [4.503, 1.346, 9.564], [6.521, 8.205, 7.098], [0.797, 7.623, 0.709], [3.264, 5.794, 9.161], [8.482, 7.722, 5.134], [7.405, 5.968, 2.801], [4.035, 8.255, 0.631], [5.894, 2.341, 1.419], [2.326, 6.111, 3.036], [0.762, 7.469, 8.164], [7.116, 0.195, 9.123], [3.249, 3.782, 0.775], [9.32, 0.365, 1.04], [8.48, 3.469, 1.35], [8.589, 5.949, 9.857], [3.606, 7.054, 6.151], [6.313, 7.223, 10.029], [5.845, 2.391, 6.946], [6.454, 8.772, 2.734], [5.386, 9.682, 5.159]], "B": [[2.188, 0.52, 4.167], [9.858, 1.427, 3.938], [4.117, 4.697, 6.532], [3.527, 8.203, 3.442], [9.774, 5.468, 6.364], [4.856, 4.783, 2.646], [2.63, 0.111, 8.998], [7.586, 0.794, 3.153]], "O": [[0.899, 7.038, 2.396], [9.53, 6.141, 5.154], [9.409, 4.451, 0.14], [2.129, 0.219, 5.602], [3.492, 4.842, 2.33], [7.041, 1.048, 7.601], [9.559, 1.243, 6.638], [0.063, 2.733, 3.914], [7.418, 6.868, 6.407], [4.274, 3.373, 6.364], [3.553, 9.812, 9.984], [2.084, 4.438, 9.666], [2.494, 9.306, 3.469], [5.729, 8.42, 1.192], [7.333, 2.181, 2.648], [2.075, 7.756, 6.822], [1.83, 2.823, 6.232], [7.281, 9.285, 5.822], [4.889, 5.605, 5.779], [5.269, 2.589, 8.622], [0.077, 5.945, 7.521], [1.751, 3.043, 1.535], [9.584, 4.112, 6.104], [6.986, 5.833, 9.063], [4.18, 2.285, 0.939], [4.825, 8.653, 3.763], [6.73, 8.58, 8.78], [4.904, 8.301, 6.394], [6.903, 2.276, 5.446], [8.818, 0.155, 9.484], [5.649, 5.824, 2.608], [4.516, 4.698, 9.902], [9.545, 2.092, 1.125], [3.049, 7.103, 4.38], [7.677, 6.641, 1.142], [4.55, 7.127, 9.487], [9.67, 7.306, 9.6], [3.317, 5.518, 7.342], [2.826, 1.733, 3.928], [2.039, 7.168, 9.597], [8.702, 4.645, 2.71], [0.737, 0.563, 3.564], [7.53, 7.575, 3.623], [8.014, 9.97, 2.139], [0.411, 2.281, 8.678], [6.368, 0.261, 3.661], [0.446, 9.242, 1.393], [4.766, 0.971, 6.051], [10.055, 8.553, 4.666], [5.32, 3.49, 2.94], [6.63, 4.076, 7.338], [6.892, 3.543, 0.548], [6.1, 0.879, 0.279], [1.382, 9.776, 8.939], [7.206, 4.814, 4.539], [3.34, 7.59, 2.119], [3.191, 1.106, 8.231], [8.613, 0.916, 4.227], [9.939, 8.858, 7.301], [1.415, 4.742, 3.787]]}}, "structure_relaxed_by_dft": {"cubic_cell_side_angstrom": 10.098, "positions_angstrom": {"Al": [[1.064, 8.959, 6.022], [7.935, 0.913, 6.031], [6.071, 4.19, 9.119], [9.754, 4.541, 4.197], [1.819, 3.048, 3.285], [0.693, 3.304, 0.041], [3.163, 1.735, 6.336], [6.696, 3.225, 4.037], [0.769, 8.793, 3.093], [0.344, 2.789, 6.977], [10.025, 0.441, 8.226], [6.651, 5.325, 6.121], [4.509, 1.345, 9.565], [6.524, 8.208, 7.102], [0.795, 7.625, 0.717], [3.26, 5.798, 9.165], [8.484, 7.727, 5.129], [7.405, 5.974, 2.807], [4.027, 8.252, 0.627], [5.892, 2.333, 1.426], [2.329, 6.115, 3.04], [0.763, 7.471, 8.17], [7.122, 0.194, 9.129], [3.24, 3.782, 0.771], [9.327, 0.363, 1.039], [8.471, 3.463, 1.355], [8.587, 5.952, 9.861], [3.607, 7.062, 6.158], [6.314, 7.229, 10.036], [5.85, 2.39, 6.948], [6.455, 8.778, 2.733], [5.395, 9.686, 5.161]], "B": [[2.198, 0.522, 4.166], [9.866, 1.426, 3.945], [4.117, 4.698, 6.542], [3.535, 8.2, 3.445], [9.779, 5.471, 6.359], [4.857, 4.785, 2.644], [2.633, 0.113, 8.992], [7.592, 0.795, 3.156]], "O": [[0.9, 7.043, 2.404], [9.521, 6.138, 5.143], [9.398, 4.449, 0.141], [2.133, 0.221, 5.609], [3.486, 4.835, 2.332], [7.046, 1.045, 7.603], [9.566, 1.243, 6.64], [0.068, 2.736, 3.906], [7.427, 6.876, 6.406], [4.277, 3.372, 6.367], [3.567, 9.813, 9.975], [2.071, 4.452, 9.677], [2.499, 9.301, 3.474], [5.722, 8.421, 1.194], [7.338, 2.186, 2.651], [2.078, 7.764, 6.832], [1.835, 2.819, 6.229], [7.281, 9.29, 5.822], [4.894, 5.62, 5.799], [5.279, 2.586, 8.625], [0.078, 5.955, 7.515], [1.744, 3.038, 1.53], [9.59, 4.109, 6.099], [6.985, 5.837, 9.067], [4.179, 2.289, 0.931], [4.833, 8.655, 3.768], [6.738, 8.583, 8.785], [4.908, 8.308, 6.397], [6.912, 2.279, 5.451], [8.821, 0.155, 9.487], [5.652, 5.826, 2.595], [4.509, 4.695, 9.901], [9.541, 2.092, 1.123], [3.055, 7.097, 4.388], [7.678, 6.645, 1.146], [4.554, 7.127, 9.487], [9.675, 7.304, 9.607], [3.309, 5.52, 7.348], [2.836, 1.738, 3.915], [2.04, 7.175, 9.605], [8.702, 4.647, 2.708], [0.74, 0.556, 3.573], [7.528, 7.581, 3.623], [8.02, 9.969, 2.141], [0.412, 2.284, 8.68], [6.367, 0.263, 3.659], [0.448, 9.245, 1.394], [4.774, 0.973, 6.054], [10.057, 8.551, 4.673], [5.326, 3.49, 2.941], [6.623, 4.086, 7.339], [6.885, 3.542, 0.553], [6.109, 0.882, 0.282], [1.38, 9.792, 8.944], [7.185, 4.826, 4.532], [3.343, 7.582, 2.119], [3.199, 1.111, 8.227], [8.615, 0.917, 4.236], [9.942, 8.861, 7.308], [1.416, 4.743, 3.779]]}}, "run_times": ["melt and quench on the learned potential PET-MAD-S 1.6, 6 runs (100 atoms): 6,317 to 7,659 s each on 4 vCPUs (AMD EPYC).", "r²SCAN+rVV10 relaxation in VASP, 6 runs (100 atoms): 171 to 390 s each on 16 vCPUs (AMD EPYC, Intel Xeon).", "r²SCAN response to a field in VASP, 4 runs (100 atoms): 382 to 1,039 s each on 16 vCPUs (AMD EPYC, Intel Xeon).", "r²SCAN+rVV10 force constants in VASP, 4 runs (100 atoms): 320 to 530 s each on 16 vCPUs (AMD EPYC, Intel Xeon).", "r²SCAN+rVV10 elastic constants in VASP, 6 runs (100 atoms): 412 to 777 s each on 16 vCPUs (AMD EPYC, Intel Xeon).", "HSE06 levels in VASP, 4 runs (100 atoms): 84 to 112 s each on 16 vCPUs (AMD EPYC, Intel Xeon).", "r²SCAN optical spectrum in VASP, 4 runs (100 atoms): 263 to 402 s each on 16 vCPUs (AMD EPYC, Intel Xeon)."]}